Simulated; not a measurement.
{"series": "GaN with 6 X on cation sites and 6 Zr on cation sites, in a cell of 48 formula units, stress-free", "what_changes": "the element X", "about": "These values are gathered from the members' own records, and the series may have further members that aren't given here. A pair of members is compared in the methods that have both. The methods disagree on it if two put it in opposite orders, each by more than any stated margin, and it's otherwise too close to tell if one is within that margin. Signs are counted likewise. A percentage is null where the mean size is within the margin. Agreement between methods doesn't show that they're right.", "quantities": [{"quantity": "the rock salt phase's energy over the wurtzite phase's, in meV per formula unit", "methods_and_checks": ["DFT, from structures that the learned potential PET-MAD proposed. Each semilocal functional has its own relaxations, and any other method is a single point on those of r²SCAN+rVV10. Rock salt's cations are always quasi-random. The nearest checks against measurements follow, for r²SCAN+rVV10. The dopant's share past which rock salt is lower than wurtzite, against where it first appears in films: 33% off on 4 values (mark 25%). This missed our marks. It's 49% against 35 to 40% in AlScN, 37% against 58% in ZnMgO, and 19% against 30% in AlCrN."], "members": [{"member": "Mg", "r²SCAN+rVV10": 498.9, "r²SCAN": 553.0, "PBEsol": 467.9, "LDA": 469.8, "HSE06": 554.3}, {"member": "Ca", "note": "Its own record lists a doubt. In r²SCAN, the rock salt phase distorted past our own limit of 0.40 Å rms. In PBEsol, the rock salt phase distorted past our own limit of 0.40 Å rms. In LDA, the rock salt phase distorted past our own limit of 0.40 Å rms.", "r²SCAN+rVV10": 463.2, "HSE06": 515.9}, {"member": "Zn", "r²SCAN+rVV10": 592.9, "r²SCAN": 648.0, "PBEsol": 566.0, "LDA": 575.1, "HSE06": 649.2}, {"member": "Sr", "note": "No value, as the rock salt phase distorted past our own limit of 0.40 Å rms."}], "agreement": {"margin": 2.0, "all methods": {"on_each_member's_sign": {"agree": 3, "disagree": 0}, "on_each_pair's_order": {"agree": 3, "disagree": 0}}, "HSE06 against r²SCAN+rVV10": {"on_each_member's_sign": {"agree": 3, "disagree": 0}, "on_each_pair's_order": {"agree": 3, "disagree": 0}, "mean_difference": 54.8, "mean_absolute_difference_as_percent_of_the_mean_size": 10.6, "mean_absolute_difference_in_changes_between_members_as_percent_of_their_mean_size": 2.8}, "r²SCAN against r²SCAN+rVV10": {"on_each_member's_sign": {"agree": 2, "disagree": 0}, "on_each_pair's_order": {"agree": 1, "disagree": 0}, "mean_difference": 54.6, "mean_absolute_difference_as_percent_of_the_mean_size": 10.0, "mean_absolute_difference_in_changes_between_members_as_percent_of_their_mean_size": 1.1}, "PBEsol against r²SCAN+rVV10": {"on_each_member's_sign": {"agree": 2, "disagree": 0}, "on_each_pair's_order": {"agree": 1, "disagree": 0}, "mean_difference": -28.9, "mean_absolute_difference_as_percent_of_the_mean_size": 5.3, "mean_absolute_difference_in_changes_between_members_as_percent_of_their_mean_size": 4.4}, "LDA against r²SCAN+rVV10": {"on_each_member's_sign": {"agree": 2, "disagree": 0}, "on_each_pair's_order": {"agree": 1, "disagree": 0}, "mean_difference": -23.4, "mean_absolute_difference_as_percent_of_the_mean_size": 4.3, "mean_absolute_difference_in_changes_between_members_as_percent_of_their_mean_size": 12.0}}}, {"quantity": "the wurtzite phase's gap, in eV", "methods_and_checks": ["DFT, from structures that the learned potential PET-MAD proposed. Each semilocal functional has its own relaxations, and any other method is a single point on those of r²SCAN+rVV10. The gap counts a defect's level. The nearest checks against measurements follow. The HSE06 gap, against AlScN, AlBN, AlYN and ZnMgO films: 12% off on 13 values (mark 10%); the changes are 39% off; 7 of 8 go the right way. This missed our marks."], "members": [{"member": "Mg", "r²SCAN+rVV10": 2.06, "r²SCAN": 2.07, "PBEsol": 1.62, "LDA": 1.78, "HSE06": 2.88}, {"member": "Ca", "r²SCAN+rVV10": 1.59, "r²SCAN": 1.59, "PBEsol": 1.2, "LDA": 1.36, "HSE06": 2.4}, {"member": "Zn", "r²SCAN+rVV10": 1.71, "r²SCAN": 1.72, "PBEsol": 1.31, "LDA": 1.47, "HSE06": 2.59}, {"member": "Sr", "r²SCAN+rVV10": 1.18, "r²SCAN": 1.2, "PBEsol": 0.85, "LDA": 0.98, "HSE06": 1.98}], "agreement": {"margin": 0.03, "all methods": {"on_each_member's_sign": {"agree": 4, "disagree": 0}, "on_each_pair's_order": {"agree": 6, "disagree": 0}}, "r²SCAN against r²SCAN+rVV10": {"on_each_member's_sign": {"agree": 4, "disagree": 0}, "on_each_pair's_order": {"agree": 6, "disagree": 0}, "mean_difference": 0.01, "mean_absolute_difference_as_percent_of_the_mean_size": 0.6, "mean_absolute_difference_in_changes_between_members_as_percent_of_their_mean_size": 2.2}, "PBEsol against r²SCAN+rVV10": {"on_each_member's_sign": {"agree": 4, "disagree": 0}, "on_each_pair's_order": {"agree": 6, "disagree": 0}, "mean_difference": -0.39, "mean_absolute_difference_as_percent_of_the_mean_size": 23.9, "mean_absolute_difference_in_changes_between_members_as_percent_of_their_mean_size": 12.3}, "LDA against r²SCAN+rVV10": {"on_each_member's_sign": {"agree": 4, "disagree": 0}, "on_each_pair's_order": {"agree": 6, "disagree": 0}, "mean_difference": -0.237, "mean_absolute_difference_as_percent_of_the_mean_size": 14.5, "mean_absolute_difference_in_changes_between_members_as_percent_of_their_mean_size": 9.1}, "HSE06 against r²SCAN+rVV10": {"on_each_member's_sign": {"agree": 4, "disagree": 0}, "on_each_pair's_order": {"agree": 6, "disagree": 0}, "mean_difference": 0.827, "mean_absolute_difference_as_percent_of_the_mean_size": 50.6, "mean_absolute_difference_in_changes_between_members_as_percent_of_their_mean_size": 9.1}}}, {"quantity": "the barrier to uniform reversal by the layered hexagonal structure, in meV per formula unit", "methods_and_checks": ["DFT, from structures that the learned potential PET-MAD proposed. Each semilocal functional has its own relaxations, and any other method is a single point on those of r²SCAN+rVV10. A barrier is its top over the starting state, so it leaves out the larger climb from any lower structure on the way. Barriers have no measured values. The nearest checks against measurements follow, for r²SCAN+rVV10. The steepest slope of a uniform reversal's energy against its polarisation, in stress-free cells, against alloy films' coercive fields: 4.0 times as large on 9 values (mark 50%). This missed our marks. In clamped AlScN it's 6 times. Films switch by nuclei and moving walls. That slope's relative changes, against those of coercive fields: the changes are 39% off; 12 of 14 go the right way. This met our marks."], "members": [{"member": "Mg", "r²SCAN+rVV10": 274.8, "r²SCAN": 283.5, "PBEsol": 256.0, "LDA": 263.1, "HSE06": 278.0}, {"member": "Ca", "r²SCAN+rVV10": 277.0, "r²SCAN": 286.5, "PBEsol": 254.7, "LDA": 259.4, "HSE06": 283.9}, {"member": "Zn", "r²SCAN+rVV10": 310.9, "r²SCAN": 317.5, "PBEsol": 291.9, "LDA": 303.2, "HSE06": 310.8}, {"member": "Sr", "r²SCAN+rVV10": 326.1, "r²SCAN": 333.1, "PBEsol": 300.1, "LDA": 308.8, "HSE06": 330.4}], "agreement": {"margin": 2.0, "all methods": {"on_each_member's_sign": {"agree": 4, "disagree": 0}, "on_each_pair's_order": {"agree": 5, "disagree": 1}}, "r²SCAN against r²SCAN+rVV10": {"on_each_member's_sign": {"agree": 4, "disagree": 0}, "on_each_pair's_order": {"agree": 6, "disagree": 0}, "mean_difference": 7.95, "mean_absolute_difference_as_percent_of_the_mean_size": 2.7, "mean_absolute_difference_in_changes_between_members_as_percent_of_their_mean_size": 5.5}, "PBEsol against r²SCAN+rVV10": {"on_each_member's_sign": {"agree": 4, "disagree": 0}, "on_each_pair's_order": {"agree": 5, "disagree": 0, "too_close_to_tell": 1}, "mean_difference": -21.5, "mean_absolute_difference_as_percent_of_the_mean_size": 7.2, "mean_absolute_difference_in_changes_between_members_as_percent_of_their_mean_size": 13.3}, "LDA against r²SCAN+rVV10": {"on_each_member's_sign": {"agree": 4, "disagree": 0}, "on_each_pair's_order": {"agree": 5, "disagree": 1}, "mean_difference": -13.6, "mean_absolute_difference_as_percent_of_the_mean_size": 4.6, "mean_absolute_difference_in_changes_between_members_as_percent_of_their_mean_size": 18.8}, "HSE06 against r²SCAN+rVV10": {"on_each_member's_sign": {"agree": 4, "disagree": 0}, "on_each_pair's_order": {"agree": 6, "disagree": 0}, "mean_difference": 3.57, "mean_absolute_difference_as_percent_of_the_mean_size": 1.2, "mean_absolute_difference_in_changes_between_members_as_percent_of_their_mean_size": 11.8}}}, {"quantity": "the barrier on the lowest free path found, in meV per formula unit", "methods_and_checks": ["DFT, from structures that the learned potential PET-MAD proposed. Each semilocal functional has its own relaxations, and any other method is a single point on those of r²SCAN+rVV10. A barrier is its top over the starting state, so it leaves out the larger climb from any lower structure on the way. On a free path the rows of atoms needn't reverse in step, so its barrier depends on the cell's size. The main method is r²SCAN+rVV10. The other methods have only the saddle that is highest in the main one. Barriers have no measured values. The nearest checks against measurements follow, for r²SCAN+rVV10. The steepest slope of a uniform reversal's energy against its polarisation, in stress-free cells, against alloy films' coercive fields: 4.0 times as large on 9 values (mark 50%). This missed our marks. In clamped AlScN it's 6 times. Films switch by nuclei and moving walls. That slope's relative changes, against those of coercive fields: the changes are 39% off; 12 of 14 go the right way. This met our marks."], "members": [{"member": "Mg", "r²SCAN+rVV10": 87.7, "r²SCAN": 83.4, "PBEsol": 82.1, "LDA": 86.8, "HSE06": 80.7}, {"member": "Ca", "r²SCAN+rVV10": 75.5, "r²SCAN": 71.9, "PBEsol": 69.2, "LDA": 73.9, "HSE06": 69.7}, {"member": "Zn", "r²SCAN+rVV10": 92.2, "r²SCAN": 86.8, "PBEsol": 86.4, "LDA": 92.4, "HSE06": 83.3}, {"member": "Sr", "r²SCAN+rVV10": 68.3, "r²SCAN": 65.2, "PBEsol": 65.6, "LDA": 68.6, "HSE06": 63.3}], "agreement": {"margin": 2.0, "all methods": {"on_each_member's_sign": {"agree": 4, "disagree": 0}, "on_each_pair's_order": {"agree": 6, "disagree": 0}}, "r²SCAN against r²SCAN+rVV10": {"on_each_member's_sign": {"agree": 4, "disagree": 0}, "on_each_pair's_order": {"agree": 6, "disagree": 0}, "mean_difference": -4.1, "mean_absolute_difference_as_percent_of_the_mean_size": 5.1, "mean_absolute_difference_in_changes_between_members_as_percent_of_their_mean_size": 9.1}, "PBEsol against r²SCAN+rVV10": {"on_each_member's_sign": {"agree": 4, "disagree": 0}, "on_each_pair's_order": {"agree": 6, "disagree": 0}, "mean_difference": -5.1, "mean_absolute_difference_as_percent_of_the_mean_size": 6.3, "mean_absolute_difference_in_changes_between_members_as_percent_of_their_mean_size": 13.1}, "LDA against r²SCAN+rVV10": {"on_each_member's_sign": {"agree": 4, "disagree": 0}, "on_each_pair's_order": {"agree": 6, "disagree": 0}, "mean_difference": -0.5, "mean_absolute_difference_as_percent_of_the_mean_size": 0.9, "mean_absolute_difference_in_changes_between_members_as_percent_of_their_mean_size": 8.1}, "HSE06 against r²SCAN+rVV10": {"on_each_member's_sign": {"agree": 4, "disagree": 0}, "on_each_pair's_order": {"agree": 6, "disagree": 0}, "mean_difference": -6.68, "mean_absolute_difference_as_percent_of_the_mean_size": 8.2, "mean_absolute_difference_in_changes_between_members_as_percent_of_their_mean_size": 15.4}}}, {"quantity": "the polarisation that reverses by the layered hexagonal structure, in μC/cm²", "methods_and_checks": ["DFT, from structures that the learned potential PET-MAD proposed. Each semilocal functional has its own relaxations, and any other method is a single point on those of r²SCAN+rVV10. The nearest checks against measurements follow, for r²SCAN+rVV10. The polarisation, against the remanent one of AlScN, AlBN, AlYN, AlGdN, GaScN and ZnMgO films: 7% off on 15 values (mark 10%); the changes are 37% off; 6 of 6 go the right way. This met our marks."], "members": [{"member": "Mg", "r²SCAN+rVV10": 121.9, "r²SCAN": 121.7, "PBEsol": 121.7, "LDA": 123.7}, {"member": "Ca", "r²SCAN+rVV10": 117.6, "r²SCAN": 117.4, "PBEsol": 117.7, "LDA": 119.6}, {"member": "Zn", "r²SCAN+rVV10": 123.4, "r²SCAN": 123.1, "PBEsol": 123.3, "LDA": 125.4}, {"member": "Sr", "r²SCAN+rVV10": 117.9, "r²SCAN": 117.4, "PBEsol": 117.7, "LDA": 119.9}], "agreement": {"margin": 0.3, "all methods": {"on_each_member's_sign": {"agree": 4, "disagree": 0}, "on_each_pair's_order": {"agree": 5, "disagree": 0, "too_close_to_tell": 1}}, "r²SCAN against r²SCAN+rVV10": {"on_each_member's_sign": {"agree": 4, "disagree": 0}, "on_each_pair's_order": {"agree": 5, "disagree": 0, "too_close_to_tell": 1}, "mean_difference": -0.3, "mean_absolute_difference_as_percent_of_the_mean_size": 0.2, "mean_absolute_difference_in_changes_between_members_as_percent_of_their_mean_size": 4.7}, "PBEsol against r²SCAN+rVV10": {"on_each_member's_sign": {"agree": 4, "disagree": 0}, "on_each_pair's_order": {"agree": 5, "disagree": 0, "too_close_to_tell": 1}, "mean_difference": -0.1, "mean_absolute_difference_as_percent_of_the_mean_size": 0.1, "mean_absolute_difference_in_changes_between_members_as_percent_of_their_mean_size": 4.7}, "LDA against r²SCAN+rVV10": {"on_each_member's_sign": {"agree": 4, "disagree": 0}, "on_each_pair's_order": {"agree": 5, "disagree": 0, "too_close_to_tell": 1}, "mean_difference": 1.95, "mean_absolute_difference_as_percent_of_the_mean_size": 1.6, "mean_absolute_difference_in_changes_between_members_as_percent_of_their_mean_size": 2.8}}}]}